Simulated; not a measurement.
{"what": "the Al 2p and O 1s XPS lines at a defect", "defect": "a vacancy of O", "place": "2.8 Å into the amorphous Al₂O₃ from interface 1, the upper (001) face of Si under Al₂O₃", "stack": "Al₂O₃ on Si(001)", "series": ["XPS lines: the O vacancy in a stack of Al₂O₃ on Si(001), by its depth at interface 1, the upper (001) face of Si under Al₂O₃"], "model": "The clean cell has 255 atoms and is 10.9 × 10.9 Å in the plane. It repeats 17 Å of Si and 15 Å of amorphous Al₂O₃, with no vacuum. The cell is a periodic stack of 17 Å of Si(001), at its own r²SCAN lattice in the plane, and 15 Å of amorphous Al₂O₃, of about 3.2 g/cm³. The channel's two faces have 24 Si–O and 4 Si–H bonds, and 2 Si–Si between their own atoms. The film has just enough oxygen to close every shell. The learned potentials NEP89 and PET-MAD melted the film and cooled it over about 110 ps, with restraints that kept the faces' chosen bonds, the layers and a small dipole, and kept it from crystallising. It was chosen from several such quenches for a clean gap and a weak field in the channel, in r²SCAN. r²SCAN made and undid 12 defects in it, to let it settle, and relaxed its atoms and its period. A real interface has many local structures, and this is only one model. The disorder of so small a cell leaves a built-in field of about 0.7 V/nm in the film, in HSE06, which shifts its levels with depth.", "method": "XPS binding energies by ΔSCF in VASP 6.6.1, with plane waves to 420 eV and PAW potentials, in the screened hybrid HSE06, the meta-GGA r²SCAN and the GGA PBEsol, each self-consistent. A binding energy is the total energy with one core electron taken from one atom, less the ground state's, with the atoms held. The valence electrons relax about the hole. The hole is spherical and has no spin, and the other core electrons are frozen, so there are no multiplets, spin–orbit splittings, satellites or widths. The structures were relaxed beforehand in our DFT code's HSE06. The runs have the one k-point (¼, ¼, ¼). The electron leaves the cell, and the hole's periodic images are removed by this study's own solution of Komsa and Pasquarello's model, with the layers' calculated optical permittivities. That leaves a lone hole at its nearest interface, with the thick layer on each side going on for ever, and with any layer of under 8.5 Å between them as it is. No layer has free carriers. The defect has the lowest form that a search found near its site, from starts that were built by rule or proposed by learned potentials. It's named as it was built, and its bonds show what it became. Only a few of the added and near atoms have a hole. Most near ones were picked for a bond to an added atom or for the largest change of their potential in our DFT code, so they aren't typical. Each charge has the spin that a search for lower electronic states found in our DFT code, and keeps it with the hole. Of the charges that stayed at the defect, those given are up to three that HSE06 has lowest as the Fermi level crosses the gap of Si, with the one at its top, and the neutral one of a bare O vacancy. None under −4 was tried, and those over +4 only for some impurities and added protons. The defect's own images are removed by that model too, with static permittivities, and its cell is lined up with the clean stack at the far atoms. The PAW files are Al_GW, H, O and Si_GW. VASP's warning from BRMIX comes once, as a charged cell's run starts from neutral atoms' densities, and is harmless there. Where mixing didn't settle, a run went on by direct minimisation, and any error from FEXCP is that first try's.", "known_errors": "Against measurements, this study's HSE06 values (r²SCAN's at metals) were off on average by 0.32 eV (28.4%) in 55 shifts of atoms at interfaces or defects (with the right sign in 50 of the 51 of 0.3 eV or more), 0.33 eV (12.1%) in 16 shifts between layers (with the right sign in 16 of the 16 of 0.3 eV or more) and 0.42 eV (42% of a typical shift of 1 eV) in 38 lines counted from another element's or from a metal's Fermi level. Our marks are 25% with nine right signs in ten for each of the first two groups, and 0.5 eV for the third. By those, the first misses. Without GeO₂'s values, whose miss led us to change Ge's PAW file, the first group was 0.29 eV (26.6%) off, and the first misses. 49 more measured values have no calculated one. A measured peak's assignment to a bonding is itself often inferred, and some were measured on another shell, as Ga's and Ge's 3d. Of the shifts in the first two groups, O's 12 were 0.50 eV (32.1%) off. As a test of the frozen core, HSE06's shifts between gas molecules were set against all-electron ΔSCF in PySCF: Al 2p was, on average over 2 shifts, 0.15 eV (12%) off; O 1s was, on average over 15 shifts, 0.02 eV (1%) off. In r²SCAN, a cell of twice the area moved six shifts in three clean stacks by up to 0.04 eV (4% of a shift of 1 eV), and a 4 × 4 mesh of k-points by up to 0.01. A shift between two layers includes this model's interface dipole. Its error can only be judged from the band offsets, which have the functional's own error too. In our DFT code's HSE06 its barrier for holes from Si into amorphous Al₂O₃, as a mean over its interfaces, is 0.44 eV (14%) under the median of 4 laboratories' measurements, which span 0.8 eV. Over this study's defects the size checks average 0.02, 0.03 and 0.07 eV at charges 0, ±1 and ±2 (about 9, 3 and 6% of the initial-state changes), though far-reaching forms have none. At ±3 and ±4, where few have one, the correction for the defect's images averages 0.4 eV (25%). No higher charge has one, so those are the least sure. ", "notes": ["With the defect in charge +2, 4 bonds beyond the defect's own atoms have formed or broken, so the changes include a rearrangement of the stack.", "A hole and its periodic images can pull an empty level under the filled ones, and the lowest state then has electrons in that level, which sudden photoemission need not put there. Where that happened or was likely, or the run didn't settle, the value is instead that of the state which direct minimisation reaches from the ground state's orbitals, with no empty bands, of which VASP warns. That is so in r²SCAN and PBEsol for Al197 in charge +2."], "conventions": "A shift is positive where the binding energy is higher, and counts from a layer's mean line in the clean stack: Al 2p and O 1s from that of the amorphous Al₂O₃. A mean line is that of the layer's regular inner atoms, with their mean initial state and the mean screening of up to three of them. A shift's initial-state part is that of the core's Kohn–Sham level in the ground state, and its final-state part is the rest, which comes from how the hole is screened. Each binding energy is calculated as a difference from the same line in a gas, and put on an absolute scale by the measured Al 2p at 79.33 eV in Al(C₅H₇O₂)₃ (as given in Schaaf, Lawrence Berkeley Laboratory preprint LBL-4176, 1975, on an old scale that is probably about 0.2 eV low) and O 1s at 539.9 eV in H₂O (as given in Huang, J. Chem. Theory Comput., 20, 7990, 2024). A shift uses no measured value. The valence edge of Si is its bulk's, at the layer's middle in the clean stack, in each functional's own bands, and a crystal's includes spin–orbit coupling. Its distance from this cell's last filled level is our DFT code's, with r²SCAN's for PBEsol. A measurement from the Fermi level is higher by that level's height over the edge. An IAO charge is an atom's charge in our DFT code's intrinsic atomic orbitals, in HSE06, without the hole. Atoms keep their numbers in the clean stack. A depth counts from the plane that divides two layers, which an interface's own atoms can lie on either side of. Interface 1 is the upper (001) face of Si under Al₂O₃. Interface 2 is the lower (001) face of Si under Al₂O₃. Added atoms follow the last. A change is an atom's binding energy with the defect, less its own in the clean stack. Places in Å count from the defect's centre, with z across the layers. In the model of the images the defect is three Gaussian charges of either sign, at that centre and 4 Å above and below it, which add up to its own and are fitted to the far atoms' levels. A size check is what a cell of twice the area, relaxed again, would add to a line's initial-state part, going by the potential at that atom in our DFT code's HSE06. The values don't include it.", "mean_lines_of_the_clean_stack": [{"line": "Al 2p", "layer": "amorphous Al₂O₃", "inner_atoms": 40, "of_which_a_hole_counts_in_the_mean": 3, "shift_eV": "the zero", "Al 2p binding energy from the valence edge of Si, eV": {"HSE06": 74.8, "r²SCAN": 75.07, "PBEsol": 75.21}, "standard_deviation_of_their_initial_state_shifts_in_PBEsol_eV": 0.45, "slope_of_the_layer's_initial_state_shifts_along_z_in_PBEsol_eV_per_nm": 0.68, "part of the line that is screening by the other layers, in the continuum model, eV": -0.11}, {"line": "O 1s", "layer": "amorphous Al₂O₃", "inner_atoms": 62, "of_which_a_hole_counts_in_the_mean": 3, "shift_eV": "the zero", "O 1s binding energy from the valence edge of Si, eV": {"HSE06": 531.23, "r²SCAN": 531.54, "PBEsol": 531.76}, "standard_deviation_of_their_initial_state_shifts_in_PBEsol_eV": 0.49, "slope_of_the_layer's_initial_state_shifts_along_z_in_PBEsol_eV_per_nm": 0.68, "part of the line that is screening by the other layers, in the continuum model, eV": -0.12}], "the_same_atoms_in_the_clean_stack": [{"atom": "Al197", "place": "2.5 Å into the amorphous Al₂O₃ from interface 1", "bonds_angstrom": {"O248": 1.811, "O213": 1.816, "O239": 1.826, "O238": 1.928, "O110": 1.978}, "iao_charge": 1.34, "Al 2p shift, eV": {"HSE06": -0.24, "r²SCAN": -0.25, "PBEsol": -0.27}, "parts_of_PBEsol's_shift_eV": {"initial_state": -0.02, "final_state": -0.25}}, {"atom": "O105", "place": "0.2 Å into the Si from interface 1", "bonds_angstrom": {"Si99": 1.651, "Si100": 1.657}, "bond_angles_degrees": [148], "iao_charge": -0.89, "O 1s shift, eV": {"HSE06": -0.29, "r²SCAN": -0.29, "PBEsol": -0.31}, "parts_of_PBEsol's_shift_eV": {"initial_state": 0.54, "final_state": -0.85}}, {"atom": "O248", "place": "2.7 Å into the amorphous Al₂O₃ from interface 1", "bonds_angstrom": {"Al137": 1.768, "Al197": 1.811, "Al214": 1.939}, "bond_angles_degrees": [97, 111, 144], "iao_charge": -0.9, "O 1s shift, eV": {"HSE06": -0.42, "r²SCAN": -0.41, "PBEsol": -0.41}, "parts_of_PBEsol's_shift_eV": {"initial_state": -0.24, "final_state": -0.17}}], "with_the_defect": [{"charge": "+2", "net_spin_moment_mu_B": 0, "Fermi levels at which our DFT code's HSE06 has it lowest of the charges that stayed at the defect, in eV over the valence edge of Si where that layer comes nearest, in a gap of 1.13 eV": [0.0, 0.83], "place": "2.8 Å into the amorphous Al₂O₃ from interface 1", "new_bonds_angstrom": {"O105–Al197": 2.05, "O106–Al170": 1.88, "Al158–O251": 1.84}, "broken_bonds_angstrom": {"Al132–O186": 2.86, "Al170–O251": 2.92, "O227–Al253": 2.63}, "atoms_with_a_hole": [{"atom": "Al197", "which": "2.1 Å from the defect's centre", "place": "2.0 Å into the amorphous Al₂O₃ from interface 1", "bonds_angstrom": {"O248": 1.792, "O238": 1.803, "O239": 1.814, "O110": 2.014, "O105": 2.053}, "iao_charge": 1.35, "Al 2p shift, eV": {"HSE06": 1.14, "r²SCAN": 1.08, "PBEsol": 0.94}, "parts_of_PBEsol's_shift_eV": {"initial_state": 1.35, "final_state": -0.41}, "change_eV": {"HSE06": 1.37, "r²SCAN": 1.33, "PBEsol": 1.21}, "parts_of_PBEsol's_change_eV": {"initial_state": 1.38, "final_state": -0.17}, "size_check_eV": 0.0}, {"atom": "O105", "which": "3.2 Å from the defect's centre", "place": "0.1 Å into the amorphous Al₂O₃ from interface 1", "bonds_angstrom": {"Si100": 1.735, "Si99": 1.747, "Al197": 2.053}, "bond_angles_degrees": [96, 131, 131], "iao_charge": -0.84, "O 1s shift, eV": {"HSE06": 1.29, "r²SCAN": 1.25, "PBEsol": 1.12}, "parts_of_PBEsol's_shift_eV": {"initial_state": 2.08, "final_state": -0.96}, "change_eV": {"HSE06": 1.58, "r²SCAN": 1.54, "PBEsol": 1.44}, "parts_of_PBEsol's_change_eV": {"initial_state": 1.54, "final_state": -0.1}, "size_check_eV": -0.17}, {"atom": "O248", "which": "2.3 Å from the defect's centre", "place": "2.7 Å into the amorphous Al₂O₃ from interface 1", "bonds_angstrom": {"Al197": 1.792, "Al214": 1.827, "Al137": 1.851}, "bond_angles_degrees": [104, 122, 128], "iao_charge": -0.89, "O 1s shift, eV": {"HSE06": 1.38, "r²SCAN": 1.34, "PBEsol": 1.22}, "parts_of_PBEsol's_shift_eV": {"initial_state": 1.39, "final_state": -0.17}, "change_eV": {"HSE06": 1.81, "r²SCAN": 1.75, "PBEsol": 1.63}, "parts_of_PBEsol's_change_eV": {"initial_state": 1.62, "final_state": 0.01}, "size_check_eV": -0.07}], "near_atoms_angstrom": {"Al197": [1.64, -1.06, -0.77], "O239": [0.55, -2.01, 0.33], "O139": [-0.36, 2.2, 0.61], "O248": [2.3, 0.47, -0.11], "Al214": [1.36, 1.98, 0.34], "Al158": [-2.63, -0.71, 1.02], "O156": [-2.61, 1.04, 1.08], "O115": [-2.13, 1.43, -1.69], "Al249": [-1.96, 2.38, -0.19], "O110": [0.65, -2.33, -1.98], "O177": [-1.66, -1.53, 2.18], "Al168": [-0.16, -2.55, 1.88], "O105": [1.72, -0.3, -2.68], "O144": [-2.88, -1.54, -0.44], "O237": [0.97, -1.45, 2.9], "O189": [-0.66, 1.15, 3.13], "O155": [1.67, 2.2, 2.09]}, "PBEsol's initial-state changes of the near atoms' lines, with no hole, eV": {"Al197 2p": 1.38, "O239 1s": 0.8, "O139 1s": 1.36, "O248 1s": 1.62, "Al214 2p": 0.82, "Al158 2p": 0.4, "O156 1s": 0.84, "O115 1s": 0.8, "Al249 2p": 0.95, "O110 1s": 0.44, "O177 1s": 0.7, "Al168 2p": 0.96, "O105 1s": 1.54, "O144 1s": 0.69, "O237 1s": 0.56, "O189 1s": 0.77, "O155 1s": 1.0}}, {"charge": "0", "net_spin_moment_mu_B": 0, "Fermi levels at which our DFT code's HSE06 has it lowest of the charges that stayed at the defect, in eV over the valence edge of Si where that layer comes nearest, in a gap of 1.13 eV": [0.84, 1.13], "place": "2.8 Å into the amorphous Al₂O₃ from interface 1", "new_bonds_angstrom": {"Al158–Al197": 2.78}, "atoms_with_a_hole": [{"atom": "Al197", "which": "1.6 Å from the defect's centre", "place": "2.5 Å into the amorphous Al₂O₃ from interface 1", "bonds_angstrom": {"O239": 1.821, "O248": 1.852, "O110": 1.992, "O238": 2.043, "Al158": 2.779}, "iao_charge": 1.0, "Al 2p shift, eV": {"HSE06": -0.65, "r²SCAN": -0.72, "PBEsol": -0.62}, "parts_of_PBEsol's_shift_eV": {"initial_state": 0.17, "final_state": -0.79}, "change_eV": {"HSE06": -0.41, "r²SCAN": -0.46, "PBEsol": -0.35}, "parts_of_PBEsol's_change_eV": {"initial_state": 0.2, "final_state": -0.55}, "size_check_eV": 0.02}, {"atom": "O105", "which": "3.5 Å from the defect's centre", "place": "0.2 Å into the Si from interface 1", "bonds_angstrom": {"Si99": 1.645, "Si100": 1.651}, "bond_angles_degrees": [149], "iao_charge": -0.89, "O 1s shift, eV": {"HSE06": -0.37, "r²SCAN": -0.37, "PBEsol": -0.39}, "parts_of_PBEsol's_shift_eV": {"initial_state": 0.47, "final_state": -0.86}, "change_eV": {"HSE06": -0.08, "r²SCAN": -0.08, "PBEsol": -0.08}, "parts_of_PBEsol's_change_eV": {"initial_state": -0.08, "final_state": 0.0}, "size_check_eV": 0.01}, {"atom": "O248", "which": "2.3 Å from the defect's centre", "place": "2.7 Å into the amorphous Al₂O₃ from interface 1", "bonds_angstrom": {"Al137": 1.828, "Al214": 1.841, "Al197": 1.852}, "bond_angles_degrees": [105, 107, 144], "iao_charge": -0.89, "O 1s shift, eV": {"HSE06": -0.19, "r²SCAN": -0.2, "PBEsol": -0.2}, "parts_of_PBEsol's_shift_eV": {"initial_state": 0.29, "final_state": -0.49}, "change_eV": {"HSE06": 0.23, "r²SCAN": 0.22, "PBEsol": 0.2}, "parts_of_PBEsol's_change_eV": {"initial_state": 0.52, "final_state": -0.32}, "size_check_eV": 0.02}], "near_atoms_angstrom": {"Al197": [1.12, -1.07, -0.29], "Al158": [-1.5, -0.64, 0.54], "Al214": [1.22, 1.8, 0.29], "O248": [2.29, 0.35, -0.11], "O139": [-0.45, 2.31, 0.67], "O239": [0.39, -2.55, 0.49], "O156": [-2.59, 0.88, 0.97], "O110": [0.57, -2.13, -1.89], "O177": [-1.63, -1.55, 2.14], "Al249": [-2.03, 2.37, -0.17], "O115": [-2.16, 1.55, -1.73], "O144": [-2.81, -1.64, -0.22], "O189": [-0.67, 1.09, 3.09], "O155": [1.62, 2.09, 2.05], "O105": [1.75, -0.18, -2.99], "Al168": [-0.27, -2.79, 2.08], "O237": [0.91, -1.62, 2.98]}, "PBEsol's initial-state changes of the near atoms' lines, with no hole, eV": {"Al197 2p": 0.2, "Al158 2p": -0.22, "Al214 2p": 0.17, "O248 1s": 0.52, "O139 1s": 0.46, "O239 1s": 0.06, "O156 1s": -0.07, "O110 1s": 0.03, "O177 1s": -0.12, "Al249 2p": 0.12, "O115 1s": -0.02, "O144 1s": -0.17, "O189 1s": 0.11, "O155 1s": 0.22, "O105 1s": -0.08, "Al168 2p": 0.01, "O237 1s": 0.05}}], "agreement_of_the_functionals_on_the_changes": {"margin": 0.1, "all methods": {"on_each_atom's_sign": {"agree": 5, "disagree": 0, "too_close_to_tell": 1}, "on_each_pair's_order": {"agree": 15, "disagree": 0}}, "r²SCAN against HSE06": {"on_each_atom's_sign": {"agree": 5, "disagree": 0, "too_close_to_tell": 1}, "on_each_pair's_order": {"agree": 15, "disagree": 0}, "mean_difference": -0.0333, "mean_absolute_difference_as_percent_of_the_mean_size": 3.6, "mean_absolute_difference_in_changes_between_atoms_as_percent_of_their_mean_size": 2.4}, "PBEsol against HSE06": {"on_each_atom's_sign": {"agree": 5, "disagree": 0, "too_close_to_tell": 1}, "on_each_pair's_order": {"agree": 15, "disagree": 0}, "mean_difference": -0.075, "mean_absolute_difference_as_percent_of_the_mean_size": 10.4, "mean_absolute_difference_in_changes_between_atoms_as_percent_of_their_mean_size": 10.4}}, "median minutes for one hole on 32 CPUs, with each functional starting from the last one's orbitals": {"PBEsol": 3.4, "r²SCAN": 4.2, "HSE06": 18.6}, "run_times": ["single points of the ground state in VASP, in PBEsol, then r²SCAN, then HSE06, 3 runs (254 to 255 atoms): 1,375 to 1,716 s each on 32 vCPUs (AMD EPYC, Intel Xeon).", "single points with a core hole in VASP, in PBEsol, then r²SCAN, then HSE06, 15 runs (254 to 255 atoms): 1,155 to 2,354 s each on 32 vCPUs (AMD EPYC, Intel Xeon).", "single points with a core hole and no empty bands in VASP, from PBEsol's ground state, in PBEsol, then r²SCAN (254 atoms): 450 s on 32 vCPUs (AMD EPYC)."]}